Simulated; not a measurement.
{"formula": "Zn3Cr4(PO4)6", "space_group": "P-1", "property": "magnetic ground state among collinear orders", "method": {"name": "r²SCAN+U (U = 1 eV on Cr)", "program": "dft", "known_error": "On oxides and halides with a U in our tests, it told rightly whether a magnet has a net moment or is an antiferromagnet in 158 of 184, missed measured ordered moments by 0.3 μB on average, and gave an order to 10 of 11 that really have none. Its competing phases and elements may have used any of our builds. Put on one zero, their energies agreed within 0.13 meV per atom in nine of ten, but about one magnetic run in fifty ended in another state."}, "notes": ["The moments are spins alone, and a site's is that within a sphere whose radius is about 0.4 of its atom's shortest bond.", "A label such as Cr1 counts that element's sites, in the structure's order.", "In our tests on oxides, the gap in r²SCAN with a U missed measured ones by 0.5 eV on average, and was about as often too wide as too narrow."], "caution": "Some of these results are doubtful; see the notes after them.", "structure": {"cell": {"a": 6.293, "b": 7.837, "c": 9.277, "alpha": 105.43, "beta": 108.04, "gamma": 101.44}, "sites": [["Zn", "1a", 0, 0, 0], ["Zn", "2i", 0.2907, 0.8138, 0.2951], ["Cr", "2i", 0.0489, 0.7149, 0.5228], ["Cr", "2i", 0.3819, 0.4582, 0.1089], ["P", "2i", 0.0939, 0.5977, 0.8342], ["P", "2i", 0.2247, 0.1468, 0.7654], ["P", "2i", 0.3942, 0.2347, 0.3679], ["O", "2i", 0.0132, 0.187, 0.6554], ["O", "2i", 0.0718, 0.549, 0.6552], ["O", "2i", 0.1204, 0.5333, 0.1589], ["O", "2i", 0.1177, 0.7952, 0.9165], ["O", "2i", 0.2092, 0.9457, 0.702], ["O", "2i", 0.2234, 0.2003, 0.9393], ["O", "2i", 0.2472, 0.2865, 0.4642], ["O", "2i", 0.2745, 0.0356, 0.2397], ["O", "2i", 0.3151, 0.5445, 0.9194], ["O", "2i", 0.3677, 0.7564, 0.5051], ["O", "2i", 0.4473, 0.368, 0.2826], ["O", "2i", 0.4552, 0.2678, 0.7683]], "relaxed_in": "r²SCAN+U (U = 1 eV on Cr)", "starting_structure": "a calculated one from the Open Quantum Materials Database"}, "values": {"magnetic_order": "antiferromagnetic", "kind_of_order_is_decided_in_this_method": true, "net_moment_μB_per_formula_unit": 0.0, "site_moments_μB": {"Cr1": [2.37, -2.37], "Cr2": [2.36, -2.36]}, "list_of_orders": [{"order": "the ground state's order (spins opposed in all of the Cr2–Cr2 pairs at 3.01 Å, none of the Cr1–Cr1 pairs at 3.19 Å, all of the Cr1–Cr2 pairs at 4.35 Å and all of the Cr1–Cr1 pairs at 4.74 Å)", "energy_meV_per_magnetic_atom": -6.1}, {"order": "spins opposed in all of the Cr2–Cr2 pairs at 3.01 Å, none of the Cr1–Cr1 pairs at 3.19 Å, all of the Cr1–Cr2 pairs at 4.35 Å and none of the Cr1–Cr1 pairs at 4.74 Å", "energy_meV_per_magnetic_atom": -5.9}, {"order": "spins opposed in all of the Cr2–Cr2 pairs at 3.01 Å, all of the Cr1–Cr1 pairs at 3.19 Å, all of the Cr1–Cr2 pairs at 4.35 Å and all of the Cr1–Cr1 pairs at 4.74 Å", "energy_meV_per_magnetic_atom": -5.4}, {"order": "parallel spins", "energy_meV_per_magnetic_atom": 0}]}, "ground_state": {"method": "r²SCAN+U", "program": "dft", "energy_above_hull_meV_per_atom": 0}, "notes_on_the_results": {"notes": ["By their coarse meshes of k-points, the list's energies can be several meV off.", "Spins are opposed in all of the Cr2–Cr2 pairs at 2.98 Å and in none of the Cr1–Cr1 pairs at 3.19 Å.", "This is the lowest state found from 35 collinear starts. The list's distances and energies, per Cr, are from rougher runs with fewer k-points, on the structure relaxed from parallel spins. With the two compared states relaxed and with the full k-points, this state lies 6.8 meV per Cr below parallel spins. The list leaves out further states, from −5.2 up."]}}